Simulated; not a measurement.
{"formula": "HoIr3B2", "space_group": "P6/mmm", "property": "electric field gradients and quadrupole couplings", "method": {"name": "r²SCAN", "program": "our DFT code", "known_error": "These runs use's own PAW data, which differ from the ground state's."}, "notes": ["The gradients are for atoms at rest. Vzz is the tensor's principal value of largest size. A coupling is the size of eQVzz/h, for the isotope's tabulated quadrupole moment Q (Stone, IAEA, INDC(NDS)-0833, 2021).", "Spin–orbit coupling is left out, which can move the gradients at and beside Ir. In our tests it moved some heavy elements' by next to nothing, and Bi's in Bi₂Se₃ by over half.", "In our tests on five metals of lanthanides with 4f in the core, each relaxed in both codes, our DFT code's and VASP's gradients at atoms other than the lanthanide and Pt differed by up to a quarter, and small ones and their asymmetries by more.", "Any hyperfine field from the 4f moments of Ho is left out.", "The remaining notes are on the crystal's structure and ground state.", "Ho is calculated as trivalent, with its 4f electrons held in the core, so their moment and levels are left out. Its PAW file is pslibrary's, regenerated with an added f projector that was set by agreement with VASP.", "The ground state's values with spin–orbit coupling are our DFT code's without it, plus the changes that VASP finds in r²SCAN, since our DFT code can't add it with our PAW files that hold 4f electrons in the core."], "caution": "Some of these results are doubtful; see the notes after them.", "values": {"sites": {"Ho": {"Vzz_1e21_V_per_m2": null}, "Ir": {"Vzz_1e21_V_per_m2": 16.7, "asymmetry": 0.48, "Vzz_axis": "along c", "isotope": "191Ir", "quadrupole_coupling_size_MHz": 329, "highest_NQR_line_MHz": 171}, "B": {"Vzz_1e21_V_per_m2": -0.32, "asymmetry": 0.0, "isotope": "11B", "quadrupole_coupling_size_MHz": 0.315, "highest_NQR_line_MHz": 0.157}}}, "structure": {"cell": {"a": 5.433, "c": 3.117}, "sites": [["Ho", "1a", 0, 0, 0], ["Ir", "3g", 0.5, 0, 0.5], ["B", "2c", "1/3", "2/3", 0]], "relaxed_in": "r²SCAN", "starting_structure": "a calculated one from the Materials Project"}, "ground_state": {"method": "r²SCAN", "program": "our DFT code", "energy_above_hull_meV_per_atom": 3, "magnetic_order_without_4f_moments": "none"}, "notes_on_the_results": {"notes": ["In 10²¹ V/m², Vzz comes out as +16.6 (asymmetry 0.00) at Ho. That isn't given as a value, since the 4f electrons are frozen as a round shell, which leaves out their own gradient.", "By Löwdin's projections in our DFT code, Ir's d orbitals hold 7.86 electrons, and dxy + dx²−y² − (dxz + dyz)/2 − dz² is +0.07, with z along the axis of Vzz. These counts move charge from anions to cations, so they compare only between sites with like neighbours, and to about 0.03 electron. A positive imbalance makes Vzz more positive, but uneven p orbitals, which aren't counted, often outweigh it.", "The gradient at Ir is less sure than the known error says.", "At B, a coarser mesh of k-points may change the gradient by up to a quarter, or by 0.04 × 10²¹ V/m² where it is small."]}, "run_times": {"this_property": ["Our DFT code, r²SCAN single point with electric field gradients (6 atoms, 5,850 k-points): 76 s on 4 vCPUs (Intel Xeon).", "Our DFT code, r²SCAN single point with electric field gradients on a coarser k-mesh as a check (6 atoms, 2,880 k-points): 22 s on 4 vCPUs (Intel Xeon).", "Our DFT code, r²SCAN single point (6 atoms, 1,296 k-points): 10 s on 4 vCPUs (AMD EPYC).", "Together these used 7.2 vCPU-minutes."]}}